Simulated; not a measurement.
{"formula": "SrZn2As2", "space_group": "P-3m1", "property": "effective masses", "method": {"name": "r²SCAN without spin–orbit coupling or phonons, as the bare bands' conductivity masses, averaged over each edge's carriers at 300 K", "program": "The DFT code and BoltzTraP2 26.3.1", "known_error": "In our tests against HSE06 with spin–orbit coupling, r²SCAN's mean masses were 8% off for the electrons of 12 semiconductors and 13% off for the holes of nine, which were mostly too light."}, "notes": ["A carrier's mass is the harmonic mean over directions.", "The distance to the next band is the least at one k-point, among the states within 0.1 eV of the edge.", "Spin–orbit coupling splits a degenerate valence top, and can make the holes' density-of-states mass lighter."], "caution": "The crystal's structure or ground state is in some doubt; see the notes after the results.", "values": {"electron_mass_mₑ": 0.17, "electron_masses_by_direction_mₑ": {"in the ab plane": 0.11, "along c": 16}, "electron_density_of_states_mass_mₑ": 0.54, "effective_density_of_conduction_states_at_300_K_per_cm3": 1e+19, "conduction_bottom_at": "Γ", "distance_to_the_next_conduction_band_eV": 0.56, "hole_mass_mₑ": 0.33, "hole_masses_by_direction_mₑ": {"in the ab plane": 0.27, "along c": 0.63}, "hole_density_of_states_mass_mₑ": 0.66, "effective_density_of_valence_states_at_300_K_per_cm3": 1.3e+19, "valence_top_at": "Γ", "distance_to_the_next_valence_band_eV": 0.0}, "structure": {"cell": {"a": 4.214, "c": 7.271}, "sites": [["Sr", "1a", 0, 0, 0], ["Zn", "2d", "1/3", "2/3", 0.3714], ["As", "2d", "1/3", "2/3", 0.7278]], "relaxed_in": "r²SCAN", "starting_structure": "a calculated one from the Materials Project"}, "ground_state": {"method": "r²SCAN", "program": "dft", "energy_above_hull_meV_per_atom": 0, "magnetic_order": "none"}, "notes_on_the_results": {"notes": ["Two bands meet at the valence top.", "The remaining notes are on the crystal's structure and ground state.", "Learned potentials relaxed some other structures of this formula and put them higher, and DFT didn't calculate them, so one may still be lower.", "At its size, the gap in r²SCAN is typically 20 to 40% too narrow, by our tests, and can be under half the real one."]}, "run_times": {"this_property": ["r²SCAN single point with band energies, 6 runs (5 atoms, 243 k-points): from 7 s (bands at 69 k-points) to 15 s (bands at 254 k-points) on 4 vCPUs, summing to 68 s.", "BoltzTraP2, band interpolation and Boltzmann transport (5 atoms, 4 bands, 628 irreducible k-points): 33 s on 4 vCPUs (Intel Xeon).", "Together these used 6.7 vCPU-minutes."]}}